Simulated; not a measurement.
{"formula": "KI2Br6", "space_group": "C2/c", "property": "Bader charges", "method": {"name": "r²SCAN+rVV10, with Bader's analysis of the density", "program": "our DFT code", "known_error": "In our tests on over 100 crystals, our DFT code's and VASP's mean charges of an element differed by 0.01 e in the median, and by about 0.3 e at most, in perchlorates, where our DFT code's match a calculation with all the electrons."}, "notes": ["Sites are numbered by element in the order of the structure's list, and are given only where an element's atoms differ by 0.05 e or more.", "A Bader charge is not an oxidation state: in a salt it's usually smaller, and in an alloy it also counts how the atoms share the space.", "Our own script averages the atoms' charges, and gives any maximum of the density on a bond between two like atoms of a non-metal or metalloid to those atoms.", "Electrons between the atoms, as in an electride, count as an atom's unless the density has a maximum there.", "The values leave out spin–orbit coupling."], "caution": "The crystal's structure or ground state is in some doubt; see the notes after the results.", "values": {"mean_charges_e": {"K": 0.88, "I": 0.51, "Br": -0.32}, "charges_of_unlike_sites_e": {"Br1": -0.35, "Br2": -0.22, "Br3": -0.38}, "mean_basin_volumes_Å3": {"K": 23.5, "I": 34.2, "Br": 38.1}}, "structure": {"cell": {"a": 11.568, "b": 14.893, "c": 8.057, "beta": 107.62}, "sites": [["K", "4e", 0, 0.2077, 0.25], ["I", "8f", 0.1565, 0.5668, 0.1553], ["Br", "8f", -0.1136, 0.3899, 0.399], ["Br", "8f", 0.1059, -0.0226, 0.5996], ["Br", "8f", 0.3274, 0.2431, 0.3122]], "relaxed_in": "r²SCAN+rVV10", "starting_structure": "a calculated one from the Alexandria database"}, "ground_state": {"method": "r²SCAN+rVV10", "program": "our DFT code", "energy_above_hull_meV_per_atom": 70, "magnetic_order": "none"}, "notes_on_the_results": {"notes": ["The basins leave out 3% of the cell, where the density is under 0.001 electrons per bohr³.", "The remaining notes are on the crystal's structure and ground state.", "The crystal's relaxation moved far from the starting structure.", "In our runs, under 1% of the halogen-rich crystals that began from a measured structure were metals without moments. So the real crystal may distort, split its valences or take moments, and have a gap, though HSE06 seldom opened one in such a metal's own structure."]}, "run_times": {"this_property": ["Our DFT code, r²SCAN+rVV10 single point with Bader charges (18 atoms, 150 k-points): 18 s on 16 vCPUs (AMD EPYC)."]}}